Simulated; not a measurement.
{"formula": "C19H10AuClF4NPS", "space_group": "P-1", "property": "electric field gradients and quadrupole couplings", "method": {"name": "r²SCAN+rVV10", "program": "dft", "known_error": "These runs use's own PAW data, which differ from the ground state's."}, "notes": ["The gradients are for atoms at rest. Vzz is the tensor's principal value of largest size. A coupling is the size of eQVzz/h, for the isotope's tabulated quadrupole moment Q (Stone, IAEA, INDC(NDS)-0833, 2021). A site's number counts its element's sites in the structure's order.", "Spin–orbit coupling is left out, which can move the gradients at and beside Au. In our tests it moved some heavy elements' by next to nothing, and Bi's in Bi₂Se₃ by over half.", "Our tests had no ²H, and no ¹⁴N in a molecule. Where water or a CH₃, NH₃ or NH₄ group turns, a measured coupling is an average, and can be far smaller.", "The remaining notes are on the crystal's structure and ground state.", "In a crystal of molecules, the gap in r²SCAN+rVV10 was typically 35 to 45% narrower than by G₀W₀ in our tests."], "caution": "Some of these results are doubtful; see the notes after them.", "structure": {"cell": {"a": 8.214, "b": 10.037, "c": 11.368, "alpha": 97.76, "beta": 97.12, "gamma": 96.18}, "sites": [["N", "2i", 0.2517, 0.0395, 0.2464], ["H", "2i", 0.0436, 0.9329, 0.7972], ["H", "2i", 0.0915, 0.8429, 0.0547], ["H", "2i", 0.158, 0.5563, 0.3006], ["H", "2i", 0.1755, 0.6818, 0.8953], ["H", "2i", 0.2369, 0.396, 0.14], ["H", "2i", 0.2536, 0.4606, 0.9391], ["H", "2i", 0.2647, 0.3194, 0.731], ["H", "2i", 0.3154, 0.8879, 0.8893], ["H", "2i", 0.4383, 0.9418, 0.0946], ["H", "2i", 0.4644, 0.725, 0.1724], ["Au", "2i", 0.0389, 0.7463, 0.4793], ["C", "2i", 0.1235, 0.7108, 0.1888], ["C", "2i", 0.127, 0.7462, 0.074], ["C", "2i", 0.1361, 0.1303, 0.7602], ["C", "2i", 0.1501, 0.0084, 0.8042], ["C", "2i", 0.1647, 0.585, 0.2127], ["C", "2i", 0.1756, 0.6565, 0.985], ["C", "2i", 0.2032, 0.9761, 0.3306], ["C", "2i", 0.2108, 0.4953, 0.1223], ["C", "2i", 0.2181, 0.5313, 0.0092], ["C", "2i", 0.2756, 0.2259, 0.7678], ["C", "2i", 0.304, 0.9831, 0.8559], ["C", "2i", 0.3615, 0.1513, 0.2942], ["C", "2i", 0.3971, 0.1732, 0.4209], ["C", "2i", 0.428, 0.2004, 0.821], ["C", "2i", 0.4387, 0.2417, 0.229], ["C", "2i", 0.4196, 0.6273, 0.5861], ["C", "2i", 0.4422, 0.0787, 0.865], ["C", "2i", 0.4541, 0.648, 0.7113], ["C", "2i", 0.4933, 0.7165, 0.5201], ["P", "2i", 0.0567, 0.8228, 0.3063], ["S", "2i", 0.2869, 0.0468, 0.4778], ["Cl", "2i", 0.0145, 0.6735, 0.6597], ["F", "2i", 0.3172, 0.5191, 0.5312], ["F", "2i", 0.4097, 0.2227, 0.1095], ["F", "2i", 0.383, 0.5591, 0.772], ["F", "2i", 0.46, 0.693, 0.4006]], "relaxed_in": "r²SCAN+rVV10", "starting_structure": "a measured one from the Crystallography Open Database"}, "values": {"sites": {"N": {"Vzz_1e21_V_per_m2": -8.6, "asymmetry": 0.09, "isotope": "14N", "quadrupole_coupling_size_MHz": 4.25, "highest_NQR_line_MHz": 3.28}, "H1": {"Vzz_1e21_V_per_m2": 2.72, "asymmetry": 0.08, "isotope": "2H", "quadrupole_coupling_size_MHz": 0.188, "highest_NQR_line_MHz": 0.145}, "H2": {"Vzz_1e21_V_per_m2": 2.73, "asymmetry": 0.08, "isotope": "2H", "quadrupole_coupling_size_MHz": 0.188, "highest_NQR_line_MHz": 0.145}, "H3": {"Vzz_1e21_V_per_m2": 2.68, "asymmetry": 0.07, "isotope": "2H", "quadrupole_coupling_size_MHz": 0.185, "highest_NQR_line_MHz": 0.142}, "H4": {"Vzz_1e21_V_per_m2": 2.72, "asymmetry": 0.06, "isotope": "2H", "quadrupole_coupling_size_MHz": 0.188, "highest_NQR_line_MHz": 0.144}, "H5": {"Vzz_1e21_V_per_m2": 2.83, "asymmetry": 0.05, "isotope": "2H", "quadrupole_coupling_size_MHz": 0.196, "highest_NQR_line_MHz": 0.149}, "H6": {"Vzz_1e21_V_per_m2": 2.77, "asymmetry": 0.06, "isotope": "2H", "quadrupole_coupling_size_MHz": 0.191, "highest_NQR_line_MHz": 0.146}, "H7": {"Vzz_1e21_V_per_m2": 2.7, "asymmetry": 0.07, "isotope": "2H", "quadrupole_coupling_size_MHz": 0.186, "highest_NQR_line_MHz": 0.143}, "H8": {"Vzz_1e21_V_per_m2": 2.78, "asymmetry": 0.06, "isotope": "2H", "quadrupole_coupling_size_MHz": 0.192, "highest_NQR_line_MHz": 0.147}, "H9": {"Vzz_1e21_V_per_m2": 2.74, "asymmetry": 0.05, "isotope": "2H", "quadrupole_coupling_size_MHz": 0.189, "highest_NQR_line_MHz": 0.145}, "H10": {"Vzz_1e21_V_per_m2": 2.75, "asymmetry": 0.06, "isotope": "2H", "quadrupole_coupling_size_MHz": 0.19, "highest_NQR_line_MHz": 0.146}, "Au": {"Vzz_1e21_V_per_m2": -61.9, "asymmetry": 0.06, "Vzz_axis": "along its bonds to Cl and P", "isotope": "197Au", "quadrupole_coupling_size_MHz": 818, "highest_NQR_line_MHz": 409}, "C1": {"Vzz_1e21_V_per_m2": -2.08, "asymmetry": 0.79}, "C2": {"Vzz_1e21_V_per_m2": 3.21, "asymmetry": 0.16}, "C3": {"Vzz_1e21_V_per_m2": -2.06, "asymmetry": 0.89}, "C4": {"Vzz_1e21_V_per_m2": 3.47, "asymmetry": 0.19}, "C5": {"Vzz_1e21_V_per_m2": 3.61, "asymmetry": 0.17}, "C6": {"Vzz_1e21_V_per_m2": 3.31, "asymmetry": 0.05}, "C7": {"Vzz_1e21_V_per_m2": -2.28, "asymmetry": 0.07}, "C8": {"Vzz_1e21_V_per_m2": 3.28, "asymmetry": 0.1}, "C9": {"Vzz_1e21_V_per_m2": 3.67, "asymmetry": 0.08}, "C10": {"Vzz_1e21_V_per_m2": 3.12, "asymmetry": 0.17}, "C11": {"Vzz_1e21_V_per_m2": 3.22, "asymmetry": 0.14}, "C12": {"Vzz_1e21_V_per_m2": -1.41, "asymmetry": 0.35}, "C13": {"Vzz_1e21_V_per_m2": -1.78, "asymmetry": 0.31}, "C14": {"Vzz_1e21_V_per_m2": 3.38, "asymmetry": 0.05}, "C15": {"Vzz_1e21_V_per_m2": 3.92, "asymmetry": 0.69}, "C16": {"Vzz_1e21_V_per_m2": 3.83, "asymmetry": 0.64}, "C17": {"Vzz_1e21_V_per_m2": 3.65, "asymmetry": 0.05}, "C18": {"Vzz_1e21_V_per_m2": 3.95, "asymmetry": 0.61}, "C19": {"Vzz_1e21_V_per_m2": 3.91, "asymmetry": 0.57}, "P": {"Vzz_1e21_V_per_m2": -6.49, "asymmetry": 0.68}, "S": {"Vzz_1e21_V_per_m2": 17.4, "asymmetry": 0.6, "isotope": "33S", "quadrupole_coupling_size_MHz": 29.2, "highest_NQR_line_MHz": 15.5}, "Cl": {"Vzz_1e21_V_per_m2": 15.6, "asymmetry": 0.06, "isotope": "35Cl", "quadrupole_coupling_size_MHz": 30.8, "highest_NQR_line_MHz": 15.4}, "F1": {"Vzz_1e21_V_per_m2": 28.7, "asymmetry": 0.14}, "F2": {"Vzz_1e21_V_per_m2": 28.4, "asymmetry": 0.16}, "F3": {"Vzz_1e21_V_per_m2": 28.8, "asymmetry": 0.14}, "F4": {"Vzz_1e21_V_per_m2": 28.3, "asymmetry": 0.15}}}, "ground_state": {"method": "r²SCAN+rVV10", "program": "dft", "energy_above_hull_meV_per_atom": 341, "magnetic_order": "none"}, "notes_on_the_results": {"notes": ["By Löwdin's projections in the DFT code, Au's d orbitals hold 9.64 electrons, and dxy + dx²−y² − (dxz + dyz)/2 − dz² is +0.27, with z along the axis of Vzz. These counts move charge from anions to cations, so they compare only between sites with like neighbours, and to about 0.03 electron. A positive imbalance makes Vzz more positive, but uneven p orbitals, which aren't counted, often outweigh it.", "The gradient at Au is less sure than the known error says. Those of linear gold(I) were 11 to 38% too small, and those of square-planar gold(III) up to 1.9 mm/s off, most of all where the measured one is near zero.", "Where the asymmetry is near 1, Vzz's sign and axis say little."]}, "run_times": {"this_property": ["r²SCAN+rVV10 single point with electric field gradients (76 atoms, 48 k-points): 96 s on 4 vCPUs (Intel Xeon).", "r²SCAN+rVV10 single point (76 atoms, 48 k-points): 1.9 min on 16 vCPUs (Intel Xeon).", "Together these used 37 vCPU-minutes."]}}